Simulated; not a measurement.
{"formula": "K3Mo10O30", "space_group": "C2/m", "property": "relaxed structure and ground state", "method": {"name": "r²SCAN", "program": "dft", "in_general": "The crystal is relaxed with density functional theory in a plane-wave PAW code, using r²SCAN, a meta-GGA functional, with spin. DFT starts from a learned potential's guess (PET-MAD or PET-OMat) where that lies near the starting structure, and from the starting structure too where the guess goes far. A few collinear magnetic orders are tried wherever a moment survives, and the relaxation keeps the starting symmetry unless such an order lowers it. All this is at 0 K, for perfectly ordered crystals, without zero-point energy, spin–orbit coupling, a Hubbard U or long-range dispersion forces."}, "values": {"volume_Å3_per_atom": 14.21, "density_g_per_cm3": 4.23, "formation_energy_eV_per_atom": -2.16, "cohesive_energy_eV_per_atom": 5.51, "band_gap_eV": 0.0, "magnetic_order": "none"}, "structure": {"cell": {"a": 18.476, "b": 7.53, "c": 10.008, "beta": 118.65}, "sites": [["K", "2a", 0, 0, 0], ["K", "4i", 0.3144, 0, 0.7778], ["Mo", "4i", 0.2745, 0, 0.3269], ["Mo", "8j", 0.0789, 0.245, 0.4556], ["Mo", "8j", 0.1382, 0.2506, 0.8467], ["O", "4e", 0.25, 0.25, 0], ["O", "4i", 0.0798, 0, 0.4883], ["O", "4i", 0.1421, 0, 0.8303], ["O", "4i", 0.1819, 0, 0.1651], ["O", "4i", 0.2516, 0, 0.4733], ["O", "4i", 0.3447, 0, 0.1885], ["O", "4i", 0.4136, 0, 0.5096], ["O", "8j", 0.0378, 0.2529, 0.6471], ["O", "8j", 0.0895, 0.2798, 0.9508], ["O", "8j", 0.0997, 0.2455, 0.3088], ["O", "8j", 0.1846, 0.2585, 0.6589]], "relaxed_in": "r²SCAN", "starting_structure": "a measured one from the Crystallography Open Database", "before_relaxation": {"space_group": "C2/m", "cell": {"a": 18.255, "b": 7.564, "c": 9.894, "beta": 117.6}, "sites": [["K", "2a", 0, 0, 0], ["K", "4i", 0.3118, 0, 0.7803], ["Mo", "4i", 0.2741, 0, 0.3264], ["Mo", "8j", 0.0795, 0.2446, 0.4572], ["Mo", "8j", 0.1385, 0.2501, 0.8463], ["O", "4e", 0.25, 0.25, 0], ["O", "4i", 0.0801, 0, 0.4891], ["O", "4i", 0.1412, 0, 0.8305], ["O", "4i", 0.1809, 0, 0.1633], ["O", "4i", 0.2502, 0, 0.474], ["O", "4i", 0.3437, 0, 0.187], ["O", "4i", 0.4109, 0, 0.5067], ["O", "8j", 0.0379, 0.254, 0.6459], ["O", "8j", 0.0884, 0.2821, 0.9508], ["O", "8j", 0.1014, 0.2444, 0.3085], ["O", "8j", 0.1853, 0.2578, 0.661]]}}, "measured": ["Measured at an unlisted temperature: a = 18.255 Å, b = 7.564 Å, c = 9.894 Å and β = 117.60° (Zeitschrift für Kristallographie 149, 127, 1979; COD 8103530). The relaxed volume is 0.9% larger. In the measured cell, the relaxed fractional coordinates put every atom within 0.07 Å of its measured place."], "notes_on_the_results": {"notes": ["Relaxed K₃Mo₁₀O₃₀: space group C2/m, 43 atoms in the primitive cell, 14.21 Å³ per atom, 4.23 g/cm³", "Neighbours: K1 has 10 O (4 at 2.86, 2 at 2.95 and 4 at 3.30 Å) [2 more O at 3.75 Å]. K2 has 7 O (1 at 2.69, 4 at 2.87 and 2 at 2.94 Å) [3 more O at 3.47 to 3.53 Å]. Mo1 has 6 O (2 at 1.70 to 1.71, 2 at 1.95 and 2 at 2.31 to 2.33 Å, the nearest two 105° apart) [MoO₆ octahedron, uneven bonds, angles 73 to 105°]. Mo2 has 6 O (5 at 1.69 to 2.04 and 1 at 2.38 Å) [MoO₆ octahedron, uneven bonds, angles 73 to 111°]. Mo3 has 6 O (1 at 1.69, 4 at 1.89 to 1.97 and 1 at 2.41 Å) [MoO₆ octahedron, uneven bonds, angles 72 to 104°]. O1, O2 and O3 have 2 Mo at 1.87 to 1.90 Å (160 to 180° apart). O4 and O5 have 1 Mo at 1.70 to 1.71 Å and 1 K at 2.69 to 2.95 Å. O6, O7 and O8 have 3 Mo (2 at 1.89 to 1.97 and 1 at 2.31 to 2.38 Å, the nearest two 145 to 162° apart). O9 has 1 Mo at 1.69 Å and 2 K at 2.86 and 2.94 Å. O10 has 1 Mo at 1.69 Å and 2 K at 2.87 and 3.30 Å. O11 has 3 Mo (1 at 1.95, 1 at 2.04 and 1 at 2.41 Å, the nearest two 106° apart) and 1 K at 2.87 Å. The shortest Mo–Mo distance is 3.18 Å and K–Mo 3.91 Å.", "Formation energy: −2.160 eV per atom, from bcc K (space group Im-3m), bcc Mo (space group Im-3m) and O₂ molecules.", "Magnetism: no moments. No lower state came from starting with parallel or opposed spins.", "Band gap (r²SCAN): none, so it is a metal. Its Fermi level lies about 1.2 eV above a gap of about 1.0 eV, with 3 electrons between them for every 43 atoms. The density of states at the Fermi level, averaged over about 0.1 eV, is 0.09 per eV per atom."]}, "run_times": {"this_calculation": ["The learned potential PET-MAD, first guess at the structure, which DFT may not use (43 atoms): 21 s on 4 vCPUs (AMD EPYC).", "r²SCAN single point, 21 runs: from 12 s (43 atoms, 36 k-points, light settings) to 1.8 min (43 atoms, 36 k-points, spin-polarised, light settings) on 16 vCPUs, summing to 14 min.", "r²SCAN relaxation (43 atoms, 72 k-points, 6 steps): 63 s on 16 vCPUs (Intel Xeon).", "r²SCAN single point with band energies (43 atoms, 100 k-points, bands at 112 k-points): 41 s on 16 vCPUs (AMD EPYC).", "Together these used 4.3 vCPU-hours."]}}